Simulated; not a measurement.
{"formula": "InNbO4", "space_group": "C2/m", "property": "point defect", "of": {"defect": "interstitial O"}, "method": {"name": "r²SCAN supercell at one k-point, searched from several starting structures in PBEsol, corrected for its size, and set against HSE06's band edges", "program": "VASP 6.6.1, with our DFT code for the band edges and the permittivity, and pydefect 0.10.1 for the correction"}, "notes": ["Charges from +4 to −2 were calculated, in a supercell of 72 atoms whose images lie 9.9 Å apart. There, at one mean-value k-point, away from Γ, VASP relaxed 22 defect structures with PBEsol, and then, with r²SCAN, the best at each charge that the defect held. A relaxation stops, often at its first step in the second functional, once it is predicted to gain under 4 meV more in the first or 8 meV in the second, and that gain is counted. One that runs out of steps may have up to 50 meV left. The size correction (after Kumagai and Oba) uses a static permittivity of 11 to 32 by axis.", "Each charge's spin was chosen at a k-point that splits degenerate levels, and in PBEsol unless another came close there, so a higher one may be the true one. Only its likeliest places were calculated, so a lower one may have been missed. Only the nearest neighbours are listed, so longer bonds may be left out.", "The remaining notes are on the crystal's structure and ground state.", "In a wide-gap oxide of Ti, V, Nb, Ta, Mo or W, the gap in r²SCAN is typically 0 to 15% below the measured edge of absorption, by our tests."], "caution": "Some of these results are doubtful; see the notes after them.", "values": {"stable_charges": null, "transition_levels": null, "formation_energy_with_fermi_level_at_valence_band_top_eV": null, "formation_energy_with_fermi_level_in_mid_gap_eV": null}, "structure": {"cell": {"a": 13.252, "b": 3.89, "c": 6.967, "beta": 107.35}, "sites": [["In", "4i", 0.1942, 0, 0.2986], ["Nb", "4i", 0.0985, 0, 0.7177], ["O", "4i", 0.0502, 0, 0.3695], ["O", "4i", 0.1312, 0, 0.9877], ["O", "4i", 0.2468, 0, 0.6472], ["O", "4i", 0.3731, 0, 0.3051]], "relaxed_in": "r²SCAN", "starting_structure": "a calculated one from the Open Quantum Materials Database"}, "ground_state": {"method": "r²SCAN", "program": "our DFT code", "energy_above_hull_meV_per_atom": 45, "magnetic_order": "none"}, "notes_on_the_results": {"notes": ["The band edges are HSE06's, by our DFT code, 5.1 eV apart. Aligned by the mean electrostatic potential, HSE06's valence-band top lies 0.71 eV below r²SCAN's, and its conduction-band bottom 0.40 eV above r²SCAN's, whose gap is 3.94 eV with the supercell's settings. Unless it is said below, a deep level stays put while those edges move, so its depth changes by that edge's shift.", "The defect's levels aren't settled, since at a charge of +3 and −2 a run didn't finish or didn't settle.", "The study goes on without counting those runs of the defect, so none of the numbers below is settled. That leaves no calculated state at a charge of +3, though one there may be stable. It may lie far lower, so any formation energy below may be far too high, and any charge beyond those that were calculated is a guess. As the Fermi level rises through the gap, the defect's charge goes from +2 to +1, then 0, then −2. (+2/+1) lies 0.35 eV above the valence-band top and 4.70 eV below the conduction-band bottom. (+1/0) lies 1.37 eV above the valence-band top and 3.68 eV below the conduction-band bottom. (0/−2) lies 2.64 eV above the valence-band top and 2.42 eV below the conduction-band bottom. It takes more than one electron at once, but there the charge −1 lies 0.06 eV higher, so near that a negative U isn't shown.", "At a charge of −2, it has 1 Nb at 1.89 Å and 1 In at 2.18 Å, and one O atom has moved 0.9 Å away from it. At a charge of 0, it has 1 O at 1.52 Å. At a charge of +1, with one unpaired electron and 93% of the atoms' spin on two O, it has 1 O at 1.38 Å. At a charge of +2, it has 2 O at 1.48 Å.", "Formation energy, not settled: 2.05 eV with the Fermi level in mid-gap (0.33 eV at the valence-band top and −2.79 eV at the conduction-band bottom), under the conditions of growth that favour the defect most, with a chemical potential, counted from the element at 0 K, of −1.10 eV for O, in equilibrium with O₂ gas at 1000 K and 1 bar. Under the conditions that favour it least, it costs 2.02 eV more. Where the energy is below zero, the defect would form until it had moved the Fermi level.", "At a charge of −2 the defect can capture a hole from the valence-band top, which frees 2.57 eV. Its luminescence isn't settled, since its levels aren't, so these numbers are only for information. The atoms then move, by 4.2 amu^½ Å in mass-weighted distance, and give 1.31 eV to phonons, so the emission peaks at 1.26 eV. Of that relaxation, 0.29 eV is the correction for the cell's size, mostly for the ions' polarisation beyond it. The motion and its forces are only those within the cell. By the forces that set off that motion, the phonons' mean energy is 43 meV, and so the Huang–Rhys factor is 31. That makes the band 0.56 eV wide at half its height in the cold, and 0.68 eV at 300 K. The two states' parabolas cross 0.30 eV up, which is the classical barrier to capture without light. Any error in HSE06's gap passes into these energies. This capture is at the level (−1/−2), 2.57 eV above the valence-band top and 2.48 eV below the conduction-band bottom. That isn't among the levels above, since the state at a charge of −1 misses being stable by 0.06 eV where it comes nearest. In that state, with one unpaired electron and 87% of the atoms' spin on two O, it has 1 Nb at 1.99 Å, 1 O at 2.10 Å and 1 In at 2.22 Å, and one O atom has moved 0.9 Å away from it.", "At a charge of −2 at least one starting structure didn't settle, or rearranged the whole cell, and is left out.", "The remaining notes are on the crystal's structure and ground state.", "The crystal lies 45 meV per atom above another structure of this formula, a measured one (COD 1524100) in space group P2/c."], "on_the_method": {"known_error": "This sort of defect wasn't checked systematically, but donors' levels deeper than 0.1 eV were 0.4 eV from measured ones on average, and anion vacancies' 0.6 eV; formation energies were 0.5 eV off for Schottky and Frenkel pairs, nearly all in halides, and a like calculation of neutral oxygen vacancies was 0.8 eV off."}}, "run_times": {"this_property": ["Our DFT code, r²SCAN single point (12 atoms, 72 k-points): 7 s on 4 vCPUs (Intel Xeon).", "Our DFT code, HSE06 single point with band energies (12 atoms, 36 k-points, bands at 5 k-points): 40 s on 16 vCPUs (Intel Xeon).", "Our DFT code, r²SCAN single point with band energies (12 atoms, 135 k-points, bands at 4 k-points): 13 s on 4 vCPUs (Intel Xeon).", "Our DFT code, r²SCAN DFPT Γ-point phonons, permittivity and Born charges with their ground state (12 atoms, 72 k-points, further k-points of its own for the field's response): 22 s on 16 vCPUs (AMD EPYC).", "pydefect, finite-size charge corrections, 22 runs: 2 to 3 s each on 4 vCPUs, summing to 50 s.", "Its runs, timed or not, include those on the perfect crystal, and any on an element, but not those behind its hull of competing phases."]}}